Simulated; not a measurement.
{"formula": "C4H20I8N2O4Sb2", "space_group": "P2_1/c", "property": "orbital make-up of the electronic states", "method": {"name": "r²SCAN+rVV10, with Löwdin's projections of the states", "program": "our DFT code", "known_error": "In our tests on 61 crystals, our DFT code and VASP agreed within 0.05 eV on a centre and 1 point on a share nine times in ten, but another choice of orbitals often changes a share by 10 to 60% of itself, and typically moves a centre by 0.1 eV, or by 0.3 for an early metal's d and 0.7 for a metal's p."}, "notes": ["Our DFT code projects the states on free atoms' orbitals, made orthogonal by Löwdin's method, and our own script averages over energy, so counts and shares are approximate.", "A shell's centre is the mean energy of the middle 80% of its filled states, over all its element's atoms, and its marks are the means around their 10% and 90% points. Its count includes its share of the bonds, so a formally empty shell has one too.", "Energies are from the valence-band top, and states are counted down to −12 eV, or −17 for Sb 5s. A shell may have gaps between its marks, so its centre is a mean and needn't be a level. Weight in a distant band can pull a mark far out, and the centre too.", "The shares of the highest filled and the lowest empty state are means over any states that are degenerate with them. Those within 0.3 eV can differ, since a flatter band nearby can outweigh that state.", "The rest of the states lies in shells that aren't named, such as most elements' outer s, or in no orbital, as between the atoms.", "These states are calculated without spin–orbit coupling, which would split I 5p and Sb 5p.", "The remaining notes are on the crystal's structure and ground state.", "The gap in r²SCAN+rVV10 is typically 20 to 30% too narrow, by our tests.", "With spin–orbit coupling a gap in r²SCAN+rVV10 is usually too narrow, so it needn't be nearer the real one than the gap without."], "caution": "Some of these results are doubtful; see the notes after them.", "structure": {"cell": {"a": 7.239, "b": 12.885, "c": 13.917, "beta": 94.2}, "sites": [["N", "4e", 0.0275, 0.0831, 0.0682], ["H", "4e", 0.0247, 0.03, 0.8279], ["H", "4e", 0.0823, 0.1739, 0.9479], ["H", "4e", 0.107, 0.6126, 0.4306], ["H", "4e", 0.1185, 0.1248, 0.1144], ["H", "4e", 0.1725, 0.5535, 0.6063], ["H", "4e", 0.2357, 0.0677, 0.9721], ["H", "4e", 0.3702, 0.2284, 0.1843], ["H", "4e", 0.3831, 0.1172, 0.2234], ["H", "4e", 0.3805, 0.6865, 0.5], ["H", "4e", 0.4323, 0.6284, 0.4105], ["Sb", "4e", 0.2587, 0.519, 0.0894], ["C", "4e", 0.0287, 0.5273, 0.6009], ["C", "4e", 0.0912, 0.0925, 0.969], ["O", "4e", 0.3461, 0.626, 0.4612], ["O", "4e", 0.3569, 0.156, 0.1642], ["I", "4e", 0.0726, 0.6222, 0.9008], ["I", "4e", 0.1215, 0.6811, 0.2039], ["I", "4e", 0.4042, 0.1519, 0.4389], ["I", "4e", 0.4341, 0.0875, 0.7587]], "relaxed_in": "r²SCAN+rVV10", "starting_structure": "a measured one from the Crystallography Open Database"}, "values": {"filled_shells": {"N 2p": {"electrons_per_atom": 3.4, "centre_eV": -8.38, "lower_mark_eV": -10.9, "upper_mark_eV": -4.6}, "H 1s": {"electrons_per_atom": 0.5, "centre_eV": -7.37, "lower_mark_eV": -10.3, "upper_mark_eV": -4.7}, "Sb 5s": {"electrons_per_atom": 2.0, "centre_eV": -8.43, "lower_mark_eV": -12.7, "upper_mark_eV": -0.9}, "Sb 5p": {"electrons_per_atom": 2.1, "centre_eV": -3.67, "lower_mark_eV": -4.2, "upper_mark_eV": -2.5}, "C 2p": {"electrons_per_atom": 2.8, "centre_eV": -6.6, "lower_mark_eV": -9.7, "upper_mark_eV": -4.7}, "O 2p": {"electrons_per_atom": 5.0, "centre_eV": -5.49, "lower_mark_eV": -8.9, "upper_mark_eV": -3.0}, "I 5p": {"electrons_per_atom": 5.3, "centre_eV": -1.92, "lower_mark_eV": -3.8, "upper_mark_eV": -0.9}}, "shares_within_0.3_eV_of_the_valence_band_top_percent": {"I 5p": 81, "Sb 5s": 15, "Sb 5p": 2, "the rest": 1}, "shares_within_0.3_eV_of_the_conduction_band_bottom_percent": {"Sb 5p": 57, "I 5p": 33, "H 1s": 1, "the rest": 8}, "shares_of_the_highest_filled_state_percent": {"I 5p": 81, "Sb 5s": 16, "Sb 5p": 2, "the rest": 1}, "shares_of_the_lowest_empty_state_percent": {"Sb 5p": 59, "I 5p": 32, "H 1s": 1, "the rest": 8}}, "ground_state": {"method": "r²SCAN+rVV10", "program": "our DFT code", "energy_above_hull_meV_per_atom": 46, "magnetic_order": "none"}, "notes_on_the_results": {"notes": ["What a shell has below the lowest energy that is counted, as in the 2s bands of N, O and F, is left out, so its count can be short. That limit may run through a band here, so the marks and centres of N 2p and H 1s may depend on it.", "The remaining notes are on the crystal's structure and ground state.", "The ground state's band edges weren't searched for again with spin–orbit coupling, so its gap with that may be too wide."]}, "run_times": {"this_property": ["Our DFT code, r²SCAN+rVV10 single point with density of states (80 atoms, 36 k-points, 160-point k-mesh for the density of states): 4.3 min on 16 vCPUs (AMD EPYC)."]}}